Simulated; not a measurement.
{"series": "The resistivity of foreign atoms on the Zr site of Zr3Al", "what_changes": "the foreign element", "about": "These values are gathered from the members' own records, and the series may have further members that aren't given here. A pair of members is compared in the methods that have both. The methods disagree on it if two put it in opposite orders, each by more than any stated margin, and it's otherwise too close to tell if one is within that margin. Signs are counted likewise. A percentage is null where the mean size is within the margin. Agreement between methods doesn't show that they're right.", "quantities": [{"quantity": "the added resistivity in the dilute limit, in µΩ·cm per at.%, as a mean over directions", "methods_and_checks": ["The cold residual resistivity of a lone relaxed defect, by plane-wave PAW DFT, with no spin–orbit coupling. This method passed its lab check on elemental metals. The main method differed from the measured residual resistivities of 67 solutes and vacancies, in 12 elemental metals, by 30% on average, where our limit for passing is 35%. The 6 vacancies were off by a factor of 1.6 on average (5 too high), and the 12 solutes in cobalt by a factor of 1.6 on average (11 too low). The worst was a magnetic solute, too low by a factor of 4.9 in r²SCAN, but within a quarter in three other functionals. The main method differed from 6 less certain values, among them Ru's only two, by a factor of 2.3 on average. We found no measurement for Rh, Ir or a compound."], "members": [{"member": "C beside a vacancy on the Zr site", "note": "In r²SCAN it lies 0.4 eV above two separate defects, C between the sites and a vacancy on the Zr site, so it's probably only metastable against parting into those.", "r²SCAN": 51.2, "PBEsol": 49.7, "RPBE": 51.4, "LAK": 52.8}, {"member": "N beside a vacancy on the Zr site", "r²SCAN": 50.8, "PBEsol": 48.8, "RPBE": 50.8, "LAK": 52.7}, {"member": "O bound to a vacancy on the Zr site", "r²SCAN": 45.8, "PBEsol": 44.5, "RPBE": 46.2, "LAK": 47.2}, {"member": "Cl bound to a vacancy on the Zr site", "r²SCAN": 39.7, "PBEsol": 39.1, "RPBE": 40.0, "LAK": 40.4}], "agreement": {"margin": 0.1, "all methods": {"on_each_member's_sign": {"agree": 4, "disagree": 0}, "on_each_pair's_order": {"agree": 5, "disagree": 0, "too_close_to_tell": 1}}, "PBEsol against r²SCAN": {"on_each_member's_sign": {"agree": 4, "disagree": 0}, "on_each_pair's_order": {"agree": 6, "disagree": 0}, "mean_difference": -1.35, "mean_absolute_difference_as_percent_of_the_mean_size": 2.9, "mean_absolute_difference_in_changes_between_members_as_percent_of_their_mean_size": 11.1}, "RPBE against r²SCAN": {"on_each_member's_sign": {"agree": 4, "disagree": 0}, "on_each_pair's_order": {"agree": 6, "disagree": 0}, "mean_difference": 0.225, "mean_absolute_difference_as_percent_of_the_mean_size": 0.5, "mean_absolute_difference_in_changes_between_members_as_percent_of_their_mean_size": 3.3}, "LAK against r²SCAN": {"on_each_member's_sign": {"agree": 4, "disagree": 0}, "on_each_pair's_order": {"agree": 5, "disagree": 0, "too_close_to_tell": 1}, "mean_difference": 1.4, "mean_absolute_difference_as_percent_of_the_mean_size": 3.0, "mean_absolute_difference_in_changes_between_members_as_percent_of_their_mean_size": 9.6}}}]}